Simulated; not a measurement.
{"formula": "KV(CO3)2", "space_group": "P-1", "property": "relaxed structure and formation energy", "method": {"name": "r²SCAN+U (U = 1 eV on V)", "program": "dft", "known_error": "On oxides and halides with a U in our tests, it missed measured formation enthalpies by 0.03 eV per atom and volumes by 1% on average. Its competing phases and elements may have used any of our builds. Put on one zero, their energies agreed within 0.13 meV per atom in nine of ten, but about one magnetic run in fifty ended in another state."}, "notes": ["A learned potential took the relaxation's first steps, and DFT finished it. No distortion of lower symmetry was looked for, except any that an order of spins or orbitals brings, so the crystal may be unstable against one.", "The hull is built from a list of measured and predicted phases of these elements, in the same method. Most of those were relaxed by a learned potential and then loosely by DFT, which in a few left the potential's cell as it was.", "The energies of the metals with a U, and of O₂, F₂ and Cl₂, each have a shift that is fitted to measured formation enthalpies.", "A label such as O1 counts that element's sites, in the structure's order.", "The formation energy is relative to bcc K, V's fitted energy, graphite and O₂'s fitted energy.", "Its gap is called direct or indirect in the zone of the magnetic cell, which is twice as large as the crystal's primitive cell and folds its bands.", "In our tests on oxides, the gap in r²SCAN with a U missed measured ones by 0.5 eV on average, and was about as often too wide as too narrow.", "r²SCAN+U can choose the wrong magnetic order, or give one to a crystal that really has none.", "With a U, an order of the d orbitals can distort a crystal far more than it really does."], "caution": "Some of these results are doubtful; see the notes after them.", "structure": {"cell": {"a": 4.811, "b": 4.886, "c": 6.512, "alpha": 91.5, "beta": 109.87, "gamma": 119.31}, "sites": [["K", "1a", 0, 0, 0], ["V", "1g", 0, 0.5, 0.5], ["C", "2i", 0.457, 0.2253, 0.6887], ["O", "2i", 0.226, 0.2861, 0.6876], ["O", "2i", 0.2489, 0.5431, 0.3057], ["O", "2i", 0.4116, 0.9477, 0.7017]], "relaxed_in": "r²SCAN+U (U = 1 eV on V)", "before_relaxation": {"source": "a guess, made by putting other elements into another crystal's structure, and relaxing or resizing it with learned potentials", "space_group": "R-3", "cell": {"a": 4.832, "c": 18.152}, "sites": [["K", "3a", 0, 0, 0], ["V", "3b", 0, 0, 0.5], ["C", "6c", 0, 0, 0.2287], ["O", "18f", 0.0438, 0.4317, 0.8972]]}}, "values": {"formation_energy_eV_per_atom": -1.966, "energy_above_hull_meV_per_atom": 0, "band_gap_eV": 1.59, "gap_is_direct": false, "least_direct_gap_eV": 1.63, "density_g_per_cm3": 2.86, "volume_Å3_per_atom": 12.2, "magnetic_order": "antiferromagnetic", "kind_of_order_is_decided_in_this_method": true, "net_moment_μB_per_formula_unit": 0.0, "dimensions_of_bonding": 3, "is_polar": false, "nearest_neighbours_Å": {"C–O": 1.27, "V–O": 1.97, "K–O": 2.72}, "neighbours": {"K": "6 O (2 at 2.72 and 4 at 2.73 Å) [KO₆ octahedron, angles 79 to 101°; 2 more O at 3.29 Å]", "V": "6 O (2 at 1.97, 2 at 2.01 and 2 at 2.07 Å) [VO₆ octahedron]", "C": "3 O (1 at 1.27, 1 at 1.28 and 1 at 1.30 Å)", "O1": "1 C at 1.28 Å, 1 V at 2.01 Å (C–O–V 134°) and 1 K at 2.73 Å", "O2": "1 C at 1.30 Å, 1 V at 1.97 Å (C–O–V 132°) and 1 K at 2.73 Å", "O3": "1 C at 1.27 Å, 1 V at 2.07 Å (C–O–V 129°) and 1 K at 2.72 Å"}, "lowest_mixture_of_other_formulas": [{"formula": "K2C2O5", "space_group": "P2_1", "share_of_atoms": 0.45, "formation_energy_eV_per_atom": -1.85, "structure_is_from": "our own calculations"}, {"formula": "CO2", "space_group": "Pa-3", "share_of_atoms": 0.275, "formation_energy_eV_per_atom": -1.463, "structure_is_from": "the Materials Project"}, {"formula": "V3O5", "space_group": "P-1", "share_of_atoms": 0.267, "formation_energy_eV_per_atom": -2.519, "structure_is_from": "the Materials Project"}, {"formula": "C", "share_of_atoms": 0.008}], "energy_above_that_mixture_meV_per_atom": -60}, "notes_on_the_results": {"notes": ["The crystal's relaxation began in space group R-3 with 10 atoms in the primitive cell, and didn't keep that symmetry.", "Through its 6 O, V shares corners with 6 C. Through its 3 O, C shares corners with 3 V. That count leaves out K.", "Another structure of this formula, one built by analogy with a form of KCrC₂O₆, in space group R-3, lies 4 meV per atom above the crystal, which counts as a tie, and has nearly the same volume.", "Occupations of the d shells' natural orbitals, out of 1 for each spin, with U = 1 eV on V: V, majority 0.99, 0.98, 0.26, 0.20, 0.13 and minority 0.21, 0.18, 0.09, 0.06 × 2.", "The electrons with a U may settle in several states, and this is the lowest that a search found in this cell. The orbitals with a U have less symmetry than the starting structure, and the atoms were free to follow."]}, "run_times": {"relaxation_and_ground_state": ["The learned potential PET-OMat, first guess at the structure, which DFT may not use (10 atoms): 15 s on 4 vCPUs (AMD EPYC).", "r²SCAN+U single point, 18 runs: from 8 s (10 atoms, 48 k-points, light settings) to 27 s (10 atoms, 80 k-points, spin-polarised) on 4 vCPUs (Intel Xeon), summing to 5.7 min.", "r²SCAN+U single point, 3 runs (spin-polarised): from 22 s (10 atoms, 320 k-points) to 60 s (10 atoms, 336 k-points) on 16 vCPUs (Intel Xeon), summing to 1.8 min.", "r²SCAN+U search for the lowest filling of the orbitals, 3 runs (spin-polarised, light settings): from 37 s (20 atoms, 12 k-points) to 97 s (10 atoms, 25 k-points) on 4 vCPUs (Intel Xeon), summing to 3.1 min.", "r²SCAN+U relaxation, 2 runs (10 atoms, spin-polarised): 18 s (81 k-points, 12 steps) and 37 s (80 k-points, 14 steps) on 16 vCPUs (Intel Xeon).", "r²SCAN+U single point with band energies, 2 runs (20 atoms, 168 k-points, spin-polarised): 28 s (bands at 60 k-points) and 34 s (bands at 153 k-points) on 16 vCPUs (Intel Xeon).", "Together these used 96 vCPU-minutes."]}}